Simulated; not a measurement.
{"formula": "LaAu2Zn", "space_group": "Cmcm", "property": "orbital make-up of the electronic states", "method": {"name": "r²SCAN, with Löwdin's projections of the states", "program": "our DFT code", "known_error": "In our tests on 61 crystals, our DFT code and VASP agreed within 0.05 eV on a centre and 1 point on a share nine times in ten, but another choice of orbitals often changes a share by 10 to 60% of itself, and typically moves a centre by 0.1 eV, or by 0.3 for an early metal's d and 0.7 for a metal's p."}, "notes": ["Our DFT code projects the states on free atoms' orbitals, made orthogonal by Löwdin's method, and our own script averages over energy, so counts and shares are approximate.", "A shell's centre is the mean energy of the middle 80% of its filled states, over all its element's atoms, and its marks are the means around their 10% and 90% points. Its count includes its share of the bonds, so a formally empty shell has one too.", "In our tests against measurement (in arXiv:1505.05245 and arXiv:2007.11150), r²SCAN put the d states of Zn and Cd 1.6 to 3.2 eV too high.", "Energies are from the Fermi level, and states are counted down to −12 eV, or −17 for La 5d and Zn 3d. A shell may have gaps between its marks, so its centre is a mean and needn't be a level. Weight in a distant band can pull a mark far out, and the centre too.", "Densities of states are of both spins, and are converged to about 5%, except beside narrow peaks and in dips. Those at the Fermi level are averaged over about 0.1 eV, so beside a steep edge they take in its tail.", "The d shell of La is wide enough to take in part of the neighbours' states, so its weight in the filled states and at the Fermi level can be too high.", "The f shell of La is empty in the free atom, so its count is mixed in from other states, and its weight in the filled states and at the Fermi level depends much on the projection.", "These states are calculated without spin–orbit coupling, which would split Au 5d."], "caution": "Some of these results are doubtful; see the notes after them.", "values": {"filled_shells": {"La 5d": {"electrons_per_atom": 2.3, "centre_eV": -2.55, "lower_mark_eV": -6.2, "upper_mark_eV": -0.2}, "La 4f": {"electrons_per_atom": 0.2, "centre_eV": -2.11, "lower_mark_eV": -5.5, "upper_mark_eV": -0.1}, "Au 5d": {"electrons_per_atom": 9.7, "centre_eV": -4.85, "lower_mark_eV": -6.3, "upper_mark_eV": -3.7}, "Zn 3d": {"electrons_per_atom": 10.0, "centre_eV": -7.56, "lower_mark_eV": -7.7, "upper_mark_eV": -6.5}}, "states_at_the_fermi_level_per_eV_per_atom": 0.67, "mean_states_per_eV_per_atom_in_ranges_from_the_fermi_level": {"−1.5 to 0 eV": 0.41, "−0.3 to 0 eV": 0.65, "0 to 0.3 eV": 0.66, "0 to 1.5 eV": 0.7}, "shares_at_the_fermi_level_percent": {"La 5d": 47, "La 4f": 6, "Au 5d": 5, "the rest": 41}, "states_at_the_fermi_level_per_eV_per_atom_of_its_element": {"La 5d": 1.26, "La 4f": 0.15, "Au 5d": 0.074, "Zn 3d": 0.011}}, "structure": {"cell": {"a": 4.009, "b": 19.015, "c": 4.648}, "sites": [["La", "4c", 0, 0.101, 0.25], ["Au", "4c", 0, 0.4594, 0.25], ["Au", "4c", 0, 0.7376, 0.25], ["Zn", "4c", 0, 0.3253, 0.25]], "relaxed_in": "r²SCAN", "starting_structure": "a calculated one from the Alexandria database"}, "ground_state": {"method": "r²SCAN", "program": "our DFT code", "energy_above_hull_meV_per_atom": 37, "magnetic_order": "none"}, "notes_on_the_results": {"notes": ["Within 1.5 eV of the Fermi level the density of states, per eV and atom and averaged over about 0.1 eV, is highest (0.83) at +0.60 eV. Within 1.5 eV of the Fermi level it is lowest (0.30) at −1.20 eV.", "The rest of the states lies in shells that aren't named, such as most elements' outer s, or in no orbital, as between the atoms. At the Fermi level it is so large that the named shells are a poor description. Most metals' empty p shells aren't projected on, so their neighbours' counts and shares take in part of that weight.", "The remaining notes are on the crystal's structure and ground state.", "The crystal lies 37 meV per atom above another structure of this formula, one built by analogy with a form of PrAu₂Zn, in space group Pnma."]}, "run_times": {"this_property": ["Our DFT code, r²SCAN single point with density of states (8 atoms, 648 k-points, 4,046-point k-mesh for the density of states): 56 s on 16 vCPUs (Intel Xeon)."]}}